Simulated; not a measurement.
{"formula": "Ag2In2TeSe3", "space_group": "C2", "property": "point defect", "of": {"defect": "Sr on Ag's site"}, "method": {"name": "r²SCAN+rVV10 supercell at one k-point, searched from several starting structures in PBEsol, corrected for its size, and set against HSE06's band edges", "program": "VASP 6.6.1, with our DFT code for the band edges and the permittivity, and pydefect 0.10.1 for the correction"}, "notes": ["Only the nearest neighbours are listed, so longer bonds may be left out.", "The remaining notes are on the crystal's structure and ground state.", "r²SCAN+rVV10 puts Cu's and Ag's filled d levels too high, so such a compound's gap is typically 0.6 to 1.1 eV too narrow, and can close."], "caution": "Some of these results are doubtful; see the notes after them.", "values": {"stable_charges": null, "transition_levels": null, "formation_energy_with_fermi_level_at_valence_band_top_eV": null, "formation_energy_with_fermi_level_in_mid_gap_eV": null}, "structure": {"cell": {"a": 13.485, "b": 6.165, "c": 6.248, "beta": 116.81}, "sites": [["Ag", "4c", 0.1331, 0, 0.8679], ["In", "4c", 0.1272, 0.5196, 0.3848], ["Te", "2a", 0, 0.2526, 0], ["Se", "2b", 0, 0.7603, 0.5], ["Se", "4c", 0.2507, 0.2659, 0.7412]], "relaxed_in": "r²SCAN+rVV10", "starting_structure": "a calculated one from the Open Quantum Materials Database"}, "ground_state": {"method": "r²SCAN+rVV10", "program": "our DFT code", "energy_above_hull_meV_per_atom": 8, "magnetic_order": "none"}, "notes_on_the_results": {"notes": ["Charges from +1 to −1 were calculated, in a supercell of 48 atoms whose images lie 11.5 Å apart. There, at one mean-value k-point, away from Γ, VASP relaxed ten defect structures with PBEsol, and then, with r²SCAN+rVV10, the best at each charge that the defect held. A relaxation stops, often at its first step in the second functional, once it is predicted to gain under 4 meV more in the first or 8 meV in the second, and that gain is counted. One that runs out of steps may have up to 50 meV left. The size correction (after Kumagai and Oba) uses a static permittivity of 10.2 to 10.9 by axis, from our DFT code's perturbation theory with r²SCAN. That functional gives this crystal a direct gap of only 0.44 eV, so the permittivity is a rough one, from a coarse k-mesh that avoids the points of high symmetry.", "The band edges are HSE06's, by our DFT code, 0.9 eV apart. Aligned by the mean electrostatic potential, HSE06's valence-band top lies 0.32 eV below r²SCAN+rVV10's, and its conduction-band bottom 0.22 eV above r²SCAN+rVV10's, whose gap is 0.39 eV with the supercell's settings. These values leave out spin–orbit coupling, which narrows the ground state's gap by 0.08 eV. Unless it is said below, a deep level stays put while those edges move, so its depth changes by that edge's shift.", "The defect's levels aren't settled, since at a charge of −1 the whole cell rearranged. Started from the same rearrangement, the perfect supercell gains nothing that matters in PBEsol, so the rearrangement is the defect's own, and reaches too far for this cell.", "The study goes on without counting those runs of the defect, so none of the numbers below is settled. That leaves no calculated state at a charge of −1, though one there may be stable. It may lie far lower, so any formation energy below may be far too high, and any charge beyond those that were calculated is a guess. As the Fermi level rises through the gap, the defect's charge goes from +1 to 0. (+1/0) is shallow: no deeper state of its electron was found, and a hydrogen-like model with a calculated band mass of 0.09 free-electron masses binds it by roughly 0.011 eV.", "At a charge of +1, it has 3 Se at 2.90 to 2.96 Å and 1 Te at 3.26 Å, where Ag had 3 Se at 2.64 Å and 1 Te at 2.77 Å, and lies 0.7 Å off the site.", "Formation energy, not settled: 1.11 eV with the Fermi level in mid-gap (0.65 eV at the valence-band top and 1.56 eV at the conduction-band bottom), under the conditions of growth that favour the defect most, with chemical potentials, counted from the elements at 0 K, of −4.44 eV for Sr and 0.00 eV for Ag, in equilibrium with elemental Ag, solid AgInTe₂ from the Materials Project, solid Ag₂Te from our own calculations, solid AgIn₅Se₈ (structure by analogy) and solid SrIn₂Se₄ from the Materials Project. These energies put the crystal 8 meV per atom above its competing phases of other formulas, which is within the functional's error, so it is taken as level with them, which narrows the chemical potentials' range or fixes them.", "At a charge of −1 at least one starting structure didn't settle, or rearranged the whole cell, and is left out. At a charge of −1 the extra electrons spread widely from each of the search's usual starting structures that settled in PBEsol, whose conduction band lies too low. So four distorted starting structures were relaxed again at a k-point where that band lies 0.47 eV higher. The lowest structure that kept those electrons localised is the best at that charge back at the usual k-point, but its distortion reaches too far for this cell. A DX centre isn't ruled out.", "These further numbers aren't settled. A state at a charge of −1 isn't counted, since the whole cell rearranged. If it is counted, then by r²SCAN+rVV10's own states, at +1 and −1, the uncounted state at a charge of −1 misses being stable by 0.93 eV."], "on_the_method": {"known_error": "Twenty donors' levels were 0.15 eV from measured ones on average, but the seven deeper than 0.1 eV were 0.4 off and the worst 1.4; formation energies were 0.5 eV off for Schottky and Frenkel pairs, nearly all in halides, and a like calculation of neutral oxygen vacancies was 0.8 eV off."}}, "run_times": {"this_property": ["Our DFT code, r²SCAN single point, 2 runs (8 atoms): 10 s (36 k-points) and 22 s (180 k-points) on 4 vCPUs (AMD EPYC).", "Our DFT code, r²SCAN single point with band energies (8 atoms, 96 k-points, bands at 180 k-points): 14 s on 16 vCPUs (AMD EPYC).", "Our DFT code, r²SCAN single point with band energies, 3 runs (8 atoms, 96 k-points): from 13 s (bands at 6 k-points) to 16 s (bands at 15 k-points) on 4 vCPUs (AMD EPYC), summing to 43 s.", "Our DFT code, HSE06 single point with band energies (8 atoms, 75 k-points, bands at 1 k-point): 2.5 min on 16 vCPUs (AMD EPYC).", "Our DFT code, HSE06 single point (8 atoms, 75 k-points): 1.9 min on 16 vCPUs (AMD EPYC).", "Our DFT code, r²SCAN single point with band energies (8 atoms, 75 k-points, bands at 4 k-points): 13 s on 4 vCPUs (AMD EPYC).", "Our DFT code, r²SCAN DFPT permittivity and Born charges with their ground state (8 atoms, 32 k-points): 1.9 min on 16 vCPUs (AMD EPYC).", "Our DFT code, r²SCAN DFPT Γ-point phonons with their ground state (8 atoms, 32 k-points): 12 min on 16 vCPUs (AMD EPYC).", "pydefect, finite-size charge corrections, 13 runs: 2 to 3 s each on 4 vCPUs (AMD EPYC), summing to 30 s.", "Its runs, timed or not, include those on the perfect crystal, and any on an element, but not those behind its hull of competing phases."]}}